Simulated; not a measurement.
{"formula": "Na2YPaS4", "space_group": "P2/m", "property": "orbital make-up of the electronic states", "method": {"name": "r²SCAN, with Löwdin's projections of the states", "program": "our DFT code", "known_error": "In our tests on 61 crystals, our DFT code and VASP agreed within 0.05 eV on a centre and 1 point on a share nine times in ten, but another choice of orbitals often changes a share by 10 to 60% of itself, and typically moves a centre by 0.1 eV, or by 0.3 for an early metal's d and 0.7 for a metal's p."}, "notes": ["Our DFT code projects the states on free atoms' orbitals, made orthogonal by Löwdin's method, and our own script averages over energy, so counts and shares are approximate.", "A shell's centre is the mean energy of the middle 80% of its filled states, over all its element's atoms, and its marks are the means around their 10% and 90% points. Its count includes its share of the bonds, so a formally empty shell has one too.", "Energies are from the Fermi level, and states are counted down to −12 eV, or −17 for Y 4d, Pa 6d and S 3p. A shell may have gaps between its marks, so its centre is a mean and needn't be a level. Weight in a distant band can pull a mark far out, and the centre too.", "In reality the 5f states of Pa are much changed by spin–orbit coupling and by correlation, which are left out, so their figures are only a rough guide.", "Densities of states are of both spins, and are converged to about 5%, except beside narrow peaks and in dips. Those at the Fermi level are averaged over about 0.1 eV, so beside a steep edge they take in its tail.", "The rest of the states lies in shells that aren't named, such as most elements' outer s, or in no orbital, as between the atoms. Most metals' empty p shells aren't projected on, so their neighbours' counts and shares take in part of that weight.", "The d shells of Y and Pa are wide enough to take in part of the neighbours' states, so their weight in the filled states and at the Fermi level can be too high.", "The remaining notes are on the crystal's structure and ground state.", "Few compounds of Pa have been made, so a missing competing phase is likelier than usual.", "A partly filled 5f shell has several states in r²SCAN, and a calculation can end in one that is up to 0.1 eV per atom above the lowest, with another gap and another ranking of the magnetic orders.", "r²SCAN puts the filled 5f levels of protactinium too high and the empty ones too low, which can close a gap.", "r²SCAN can give a metal moments that are too large, or that the real one lacks, and can choose the wrong order."], "caution": "The crystal's structure or ground state is in some doubt; see the notes after the results.", "values": {"filled_shells": {"Y 4d": {"electrons_per_atom": 1.8, "centre_eV": null, "lower_mark_eV": null, "upper_mark_eV": -1.7}, "Pa 6d": {"electrons_per_atom": 2.5, "centre_eV": null, "lower_mark_eV": null, "upper_mark_eV": -0.8}, "Pa 5f": {"electrons_per_atom": 1.9, "centre_eV": -1.09, "lower_mark_eV": -4.0, "upper_mark_eV": -0.1}, "S 3p": {"electrons_per_atom": 4.8, "centre_eV": -4.19, "lower_mark_eV": -5.3, "upper_mark_eV": -3.3}}, "states_at_the_fermi_level_per_eV_per_atom": 0.2, "mean_states_per_eV_per_atom_in_ranges_from_the_fermi_level": {"−1.5 to 0 eV": 0.17, "−0.3 to 0 eV": 0.78, "0 to 0.3 eV": 0.15, "0 to 1.5 eV": 0.8}, "shares_at_the_fermi_level_percent": {"Pa 5f": 58, "Pa 6d": 21, "Y 4d": 10, "S 3p": 6, "the rest": 5}, "states_at_the_fermi_level_per_eV_per_atom_of_its_element": {"Y 4d": 0.16, "Pa 6d": 0.35, "Pa 5f": 0.94, "S 3p": 0.023}}, "structure": {"cell": {"a": 6.94, "b": 3.941, "c": 7.082, "beta": 108.75}, "sites": [["Na", "1a", 0, 0, 0], ["Na", "1e", 0.5, 0.5, 0], ["Y", "1f", 0, 0.5, 0.5], ["Pa", "1g", 0.5, 0, 0.5], ["S", "2m", 0.2424, 0, 0.7313], ["S", "2n", 0.2503, 0.5, 0.2645]], "relaxed_in": "r²SCAN", "starting_structure": "a calculated one from the Alexandria database"}, "ground_state": {"method": "r²SCAN", "program": "our DFT code", "energy_above_hull_meV_per_atom": 46, "magnetic_order": "antiferromagnetic"}, "notes_on_the_results": {"notes": ["Part of Y 4d lies far down, among the s bands, which pull its lower mark down to −12.7 eV, and can pull its centre too, which comes out at −5.05 eV, so neither is given as a value.", "Part of Pa 6d lies far down, among the s bands, which pull its lower mark down to −13.9 eV, and can pull its centre too, which comes out at −5.38 eV, so neither is given as a value.", "Within 1.5 eV of the Fermi level the density of states, per eV and atom and averaged over about 0.1 eV, is highest (1.60) at the upper end of that range. Unaveraged, it is under 0.002, as in a gap or a very light band, from about −2.92 to −0.42 eV.", "The remaining notes are on the crystal's structure and ground state.", "The ground state's moments on protactinium are the spins alone, without the orbital moments that spin–orbit coupling brings. The real moments on protactinium, and their order, may be quite different, or they may vanish.", "Spin–orbit coupling takes the ground state's density of states at the Fermi level from 0.20 to 0.31 per eV per atom."]}, "run_times": {"this_property": ["Our DFT code, r²SCAN single point with density of states (16 atoms, 135 k-points, 850-point k-mesh for the density of states, spin-polarised): 2.3 min on 16 vCPUs (Intel Xeon)."]}}